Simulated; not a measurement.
{"formula": "PbSnH2Cl8", "space_group": "C2/m", "property": "spin–orbit splittings at the band edges", "method": {"name": "r²SCAN with spin–orbit coupling", "program": "dft", "known_error": "In our tests on 11 semiconductors with no atom heavier than tellurium, r²SCAN's split-off energies were typically 5% under the measured ones (in Carrier and Wei, arXiv:cond-mat/0403409), while its gaps are usually too narrow, and its spin splittings have had only one test against measurement (Sakano et al., arXiv:1205.3005)."}, "notes": ["The bands, and so the gap, were made self-consistent with spin–orbit coupling, with no atom moved.", "The crystal has an inversion, which with time reversal keeps every level twofold, so no band's spins are split.", "Coordinates of k are in the reciprocal axes of the conventional cell.", "The remaining notes are on the crystal's structure and ground state.", "Without spin–orbit coupling, the gap in r²SCAN+rVV10 of a halide of Tl or Pb is typically about 10% too narrow."], "values": {"r²SCAN_gap_without_the_coupling_eV": 3.26, "r²SCAN_gap_with_the_coupling_eV": 3.23, "valence_top_at": "near k = (0, 0.42, 0.5)", "conduction_bottom_at": "near k = (0.58, 0, 0)", "valence_spin_splitting_meV": 0, "valence_spin_splitting_coefficient_α_eV_Å": 0, "conduction_spin_splitting_meV": 0, "conduction_spin_splitting_coefficient_α_eV_Å": 0}, "structure": {"cell": {"a": 10.275, "b": 7.369, "c": 7.973, "beta": 95.19}, "sites": [["Pb", "2a", 0, 0, 0], ["Sn", "2c", 0, 0, 0.5], ["H", "4i", 0.268, 0, 0.7879], ["Cl", "4i", 0.235, 0, 0.5299], ["Cl", "4i", 0.2885, 0, 0.9561], ["Cl", "8j", 0.0008, 0.2405, 0.7174]], "relaxed_in": "r²SCAN+rVV10", "starting_structure": "a calculated one from the Alexandria database"}, "ground_state": {"method": "r²SCAN+rVV10", "program": "dft", "energy_above_hull_meV_per_atom": 18, "magnetic_order": "none"}, "notes_on_the_results": {"notes": ["Without the coupling, neither edge is a threefold level that lies clear of the other bands, so no split-off energy is given.", "The remaining notes are on the crystal's structure and ground state.", "The crystal's relaxation began in space group P-1 with 12 atoms in the primitive cell, and ended within 0.03 Å of the higher symmetry of space group C2/m."]}, "run_times": {"this_property": ["r²SCAN single point (12 atoms, 36 k-points): 14 s on 4 vCPUs (Intel Xeon).", "r²SCAN single point (12 atoms, 144 k-points): 14 s on 16 vCPUs (Intel Xeon).", "r²SCAN single point with band energies, 2 runs (12 atoms, 36 k-points): 11 s (bands at 156 k-points) and 11 s (bands at 69 k-points) on 16 vCPUs (Intel Xeon).", "r²SCAN single point with band energies (12 atoms, 36 k-points, bands at 15 k-points): 16 s on 4 vCPUs (Intel Xeon).", "r²SCAN+SOC single point with band energies (12 atoms, 36 k-points, with a search for the band edges over many further k-points): 17 s on 16 vCPUs (Intel Xeon).", "Together these used 16 vCPU-minutes."]}}